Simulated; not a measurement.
{"formula": "Rb2Li2GeO4", "space_group": "P-1", "property": "band gap", "method": {"name": "HSE06, without phonons or spin–orbit coupling, but for the values that name the coupling", "program": "dft"}, "notes": ["Coordinates of k are in the reciprocal axes of the conventional cell."], "structure": {"cell": {"a": 5.596, "b": 5.727, "c": 8.802, "alpha": 83.55, "beta": 74.19, "gamma": 85.35}, "sites": [["Rb", "2i", 0.0275, 0.1505, 0.2695], ["Rb", "2i", 0.2867, 0.7236, 0.0217], ["Li", "2i", 0.195, 0.5898, 0.4203], ["Li", "2i", 0.4273, 0.1836, 0.4392], ["Ge", "2i", 0.3556, 0.3148, 0.7235], ["O", "2i", 0.1327, 0.3595, 0.6103], ["O", "2i", 0.2285, 0.2015, 0.9179], ["O", "2i", 0.401, 0.8673, 0.3916], ["O", "2i", 0.4874, 0.4284, 0.2779]], "relaxed_in": "r²SCAN", "starting_structure": "a calculated one from the Materials Project"}, "values": {"band_gap_eV": 5.29, "gap_type": "indirect", "valence_top_at": "zone-boundary point k = (0, 0, 0.5)", "conduction_bottom_at": "Γ", "least_direct_gap_eV": 5.37, "least_direct_gap_at": "Γ", "band_gap_with_spin_orbit_eV": 5.29}, "ground_state": {"method": "r²SCAN", "program": "dft", "energy_above_hull_meV_per_atom": 0, "band_gap_eV": 4.28, "magnetic_order": "none"}, "notes_on_the_results": {"notes": ["Spin–orbit coupling doesn't change the gap in r²SCAN on this structure, and so is taken not to change HSE06's."], "on_the_method": {"known_error": "In our tests on crystals other than halides to which it gave 4 to 6 eV, HSE06 missed 14 measured band gaps by 0.4 eV on average, nearly always too narrow, and 28 edges of absorption by as much, either way."}}, "run_times": {"this_property": ["HSE06 single point with band energies (18 atoms, 24 k-points, bands at 4 k-points): 23 s on 16 vCPUs (AMD EPYC).", "r²SCAN+SOC single point with band energies (18 atoms, 36 k-points, with a search for the band edges over many further k-points): 21 s on 16 vCPUs (AMD EPYC).", "Together these used 12 vCPU-minutes.", "Of these, the runs added for a study of the band edges with spin–orbit coupling (methods run: r²SCAN+SOC) used 5.6 vCPU-minutes.", "A calculation may also rest on runs that weren't added for it."]}}